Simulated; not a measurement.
{"formula": "C13H14ClN", "space_group": "P2_1", "property": "Bader charges", "method": {"name": "r²SCAN+rVV10, with Bader's analysis of the density", "program": "our DFT code", "known_error": "In our tests on over 100 crystals, our DFT code's and VASP's mean charges of an element differed by 0.01 e in the median, and by about 0.3 e at most, in perchlorates, where our DFT code's match a calculation with all the electrons."}, "notes": ["Sites are numbered by element in the order of the structure's list, and are given only where an element's atoms differ by 0.05 e or more.", "A Bader charge is not an oxidation state: in a salt it's usually smaller, and in an alloy it also counts how the atoms share the space.", "Our own script averages the atoms' charges, and gives any maximum of the density on a bond between two like atoms of a non-metal or metalloid to those atoms.", "The remaining notes are on the crystal's structure and ground state.", "In a crystal of molecules, the gap in r²SCAN+rVV10 was typically 35 to 45% narrower than by G₀W₀ in our tests."], "structure": {"cell": {"a": 10.215, "b": 5.318, "c": 10.526, "beta": 96.25}, "sites": [["C", "2a", 0.0167, 0, 0.3695], ["C", "2a", 0.1128, 0.892, 0.9288], ["C", "2a", 0.118, 0.1536, 0.3625], ["C", "2a", 0.1531, 0.9531, 0.0538], ["C", "2a", 0.1569, 0.0317, 0.8284], ["C", "2a", 0.2392, 0.2335, 0.8544], ["C", "2a", 0.2405, 0.1563, 0.0846], ["C", "2a", 0.2481, 0.0707, 0.3225], ["C", "2a", 0.2834, 0.3003, 0.9819], ["C", "2a", 0.2893, 0.2229, 0.2123], ["C", "2a", 0.3706, 0.5047, 0.0085], ["C", "2a", 0.3735, 0.4249, 0.2337], ["C", "2a", 0.4145, 0.5661, 0.1322], ["H", "2a", 0.0237, 0.8021, 0.3461], ["H", "2a", 0.048, 0.7326, 0.9079], ["H", "2a", 0.0773, 0.5653, 0.6042], ["H", "2a", 0.1113, 0.3526, 0.3851], ["H", "2a", 0.1174, 0.8406, 0.1286], ["H", "2a", 0.127, -0.0228, 0.7302], ["H", "2a", 0.2431, 0.8714, 0.297], ["H", "2a", 0.2728, 0.3444, 0.7778], ["H", "2a", 0.3384, 0.9385, 0.4972], ["H", "2a", 0.3413, 0.2565, 0.4861], ["H", "2a", 0.4009, 0.6136, 0.9294], ["H", "2a", 0.4109, 0.4778, 0.3304], ["H", "2a", 0.4452, 0.0809, 0.411], ["H", "2a", 0.481, 0.7231, 0.1529], ["N", "2a", 0.3495, 0.0891, 0.436], ["Cl", "2a", 0.3446, 0.5918, 0.5877]], "relaxed_in": "r²SCAN+rVV10", "starting_structure": "a measured one from the Crystallography Open Database"}, "values": {"mean_charges_e": {"C": -0.01, "H": 0.15, "N": -1.16, "Cl": -0.76}, "charges_of_unlike_sites_e": {"C1": -0.07, "C2": -0.03, "C3": -0.08, "C4": -0.04, "C5": -0.04, "C6": -0.05, "C7": -0.01, "C8": 0.32, "C9": -0.01, "C10": -0.05, "C11": -0.03, "C12": -0.06, "C13": -0.03, "H1": 0.04, "H2": 0.07, "H3": 0.09, "H4": 0.05, "H5": 0.04, "H6": 0.04, "H7": 0.06, "H8": 0.08, "H9": 0.49, "H10": 0.48, "H11": 0.07, "H12": 0.03, "H13": 0.48, "H14": 0.06}, "mean_basin_volumes_Å3": {"C": 11.2, "H": 6.0, "N": 13.1, "Cl": 36.7}}, "ground_state": {"method": "r²SCAN+rVV10", "program": "our DFT code", "energy_above_hull_meV_per_atom": 162, "magnetic_order": "none"}, "run_times": {"this_property": ["Our DFT code, r²SCAN+rVV10 single point with Bader charges (58 atoms, 72 k-points): 40 s on 16 vCPUs (AMD EPYC)."]}}